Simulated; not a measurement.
{"formula": "FeRuRhGe", "space_group": "F-43m", "property": "magnetocrystalline anisotropy and orbital moments", "method": {"name": "r²SCAN with spin–orbit coupling, by second variation with a local stand-in for r²SCAN's exchange–correlation kernel in the spins' response", "program": "dft", "known_error": "We haven't tested its orbital moments against measurements."}, "notes": ["Orbital moments are means over a site's atoms, within atomic spheres, in second variation, and positive where parallel to the atom's spin.", "The finest k-mesh has 729 points, with 43 empty bands and a smearing of 0.1 eV.", "The remaining notes are on the crystal's structure and ground state.", "r²SCAN puts the magnetic metals Cr, Fe and Co too low in energy beside many of their compounds, so one that has been made can seem unstable, most of all where that element is among its competing phases.", "r²SCAN can give a metal moments that are too large, or that the real one lacks, and can choose the wrong order."], "caution": "The crystal's structure or ground state is in some doubt; see the notes after the results.", "values": {"anisotropy_constant_MJ_per_m3": null, "spin_magnetisation_T": 1.0, "orbital_moments_μB": {"spins along a": {"Fe": 0.05, "Ru": 0.005, "Rh": 0.022}}}, "structure": {"cell": {"a": 5.983}, "sites": [["Fe", "4a", 0, 0, 0], ["Ru", "4c", 0.25, 0.25, 0.25], ["Rh", "4d", 0.75, 0.75, 0.75], ["Ge", "4b", 0.5, 0.5, 0.5]], "relaxed_in": "r²SCAN", "starting_structure": "a calculated one from the Alexandria database"}, "ground_state": {"method": "r²SCAN", "program": "dft", "energy_above_hull_meV_per_atom": 2, "magnetic_order": "ferromagnetic"}, "notes_on_the_results": {"notes": ["Spin–orbit coupling is added to the collinear state by second variation. In r²SCAN the spin moments within atomic spheres are Fe 3.31, Ru 0.77, Rh 0.54 μB.", "The crystal and its order are cubic, so to second order in the coupling no direction is favoured. The fourth-order constant that is left isn't calculated. In a metal it is usually some hundredths of a MJ/m³, but can be much more where an atom has a large orbital moment.", "The remaining notes are on the crystal's structure and ground state.", "The ground state leaves out spin–orbit coupling, which is strong on Ru, and can change or remove the moments, and with them the order and any gap."]}, "run_times": {"this_property": ["r²SCAN single point with force-theorem magnetic anisotropy (4 atoms, 9×9×9 k-mesh, spin-polarised): 27 s on 4 vCPUs (Intel Xeon)."]}}